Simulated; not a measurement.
{"formula": "Sr4HfO6", "space_group": "R-3c", "property": "Seebeck coefficient against doping and temperature", "of": {"carriers": "electrons"}, "method": {"name": "Boltzmann equation at a constant relaxation time, on r²SCAN's bands with spin–orbit coupling", "program": "The DFT code and BoltzTraP2 26.3.1", "known_error": "In our only tests with gaps over 1 eV in r²SCAN, on three oxides and TiCoSb, whose gaps reach 2.2 eV, it fell short of all 14 measured coefficients, typically by a third."}, "notes": ["BoltzTraP2 interpolated the bands from 90 k-points that symmetry leaves distinct, and misses further points near the edges by about 3 meV.", "Each mass is that of one parabolic band with as many electrons and the same conductivity or Seebeck coefficient.", "The values without an axis are for grains of all orientations side by side.", "While one sign of carrier conducts, the coefficient depends on how the relaxation time changes with energy, and not on its length. The second set of values has scattering in proportion to the density of states, which in doped crystals missed measurements by more, nearly always falling short, and sometimes had the wrong sign.", "The highest power factor is sought among the dopings of 10¹⁷ to 10²¹ per cm³ that give the coefficient the carriers' own sign, and leave the Fermi level within 0.5 eV of the gap.", "Doping only moves the Fermi level in the static crystal's bands, which is crude at 10²¹ per cm³. Phonon drag and polarons are left out, and whether the crystal can be so doped or so heated isn't calculated.", "The remaining notes are on the crystal's structure and ground state.", "The gap in r²SCAN is typically 20 to 30% too narrow, by our tests."], "values": {"net_doping_per_cm3": [1e+18, 1e+19, 1e+20, 1e+21], "seebeck_coefficient_microvolt_per_K": {"300 K": [-700, -502, -303, -110], "600 K": [-752, -554, -355, -154], "900 K": [-771, -573, -374, -170]}, "seebeck_coefficient_with_scattering_by_density_of_states_microvolt_per_K": {"300 K": [-696, -498, -301, -114], "600 K": [-760, -562, -363, -166], "900 K": [-780, -582, -383, -179]}, "seebeck_coefficient_by_axis_microvolt_per_K": {"a": {"300 K": [-692, -494, -296, -100], "600 K": [-738, -539, -340, -138], "900 K": [-764, -566, -367, -166]}, "c": {"300 K": [-702, -503, -305, -112], "600 K": [-755, -556, -358, -157], "900 K": [-773, -574, -375, -170]}}, "conductivity_over_relaxation_time_1e18_per_ohm_m_s": {"300 K": [0.015, 0.15, 1.5, 14], "600 K": [0.014, 0.14, 1.4, 14], "900 K": [0.013, 0.13, 1.3, 12]}, "conductivity_over_relaxation_time_by_axis_1e18_per_ohm_m_s": {"a": {"300 K": [0.0037, 0.037, 0.37, 3.3], "600 K": [0.0032, 0.032, 0.31, 2.9], "900 K": [0.0027, 0.027, 0.27, 2.5]}, "c": {"300 K": [0.039, 0.38, 3.8, 36], "600 K": [0.036, 0.36, 3.6, 35], "900 K": [0.034, 0.34, 3.4, 32]}}, "fermi_level_above_the_conduction_band_bottom_eV": {"300 K": [-0.16, -0.1, -0.03, 0.05], "600 K": [-0.35, -0.23, -0.11, 0.03], "900 K": [-0.56, -0.38, -0.2, 0.0]}, "conductivity_mass_in_electron_masses": {"300 K": [1.8, 1.8, 1.9, 2.0], "600 K": [2.0, 2.0, 2.0, 2.1], "900 K": [2.2, 2.2, 2.2, 2.3]}, "seebeck_mass_in_electron_masses": {"300 K": [5.0, 4.9, 4.8, 4.1], "600 K": [3.7, 3.7, 3.7, 3.2], "900 K": [2.9, 2.9, 2.8, 2.4]}, "highest_power_factor_over_relaxation_time_1e10_W_per_m_K2_s": {"300 K": 20, "600 K": 34, "900 K": 37}, "doping_at_that_power_factor_per_cm3": {"300 K": 5e+20, "600 K": 7e+20, "900 K": 8e+20}, "seebeck_coefficient_at_that_power_factor_microvolt_per_K": {"300 K": -172, "600 K": -182, "900 K": -191}, "gap_of_these_bands_eV": 4.29}, "structure": {"cell": {"a": 9.924, "c": 12.12}, "sites": [["Sr", "6a", 0, 0, 0.25], ["Sr", "18e", 0.3572, 0, 0.25], ["Hf", "6b", 0, 0, 0], ["O", "36f", 0.0271, 0.1838, 0.3984]], "relaxed_in": "r²SCAN", "starting_structure": "a calculated one from the Alexandria database"}, "ground_state": {"method": "r²SCAN", "program": "dft", "energy_above_hull_meV_per_atom": 66, "magnetic_order": "none"}, "notes_on_the_results": {"notes": ["The bands have a gap of 4.29 eV, against a gap of 4.33 eV without spin–orbit coupling.", "Within 0.3 eV of their bottom, the conduction bands have minima at the zone-boundary point k = (0.5, 0.5, 0) (one valley) and at Γ (one valley, 0.07 eV higher). Here k is in the reciprocal axes of the conventional cell. Valleys with a barrier of under 15 meV between them count as one."]}, "run_times": {"this_property": ["r²SCAN+SOC single point with band energies, 3 runs (22 atoms, 32 k-points): from 12 s (bands at 3 k-points) to 84 s (bands at 103 k-points) on 16 vCPUs (AMD EPYC), summing to 1.9 min.", "BoltzTraP2, band interpolation and Boltzmann transport (22 atoms, 23 bands, 90 irreducible k-points): 5 s on 4 vCPUs (Intel Xeon).", "BoltzTraP2, band interpolation and search for valleys (22 atoms, 23 bands, 90 irreducible k-points): 2 s on 4 vCPUs (Intel Xeon).", "Together these used 31 vCPU-minutes."]}}